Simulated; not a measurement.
{"formula": "BaLuAgTe3", "space_group": "Cmcm", "property": "orbital make-up of the electronic states", "method": {"name": "r²SCAN+rVV10, with Löwdin's projections of the states", "program": "our DFT code", "known_error": "In our tests on 61 crystals, our DFT code and VASP agreed within 0.05 eV on a centre and 1 point on a share nine times in ten, but another choice of orbitals often changes a share by 10 to 60% of itself, and typically moves a centre by 0.1 eV, or by 0.3 for an early metal's d and 0.7 for a metal's p."}, "notes": ["Our DFT code projects the states on free atoms' orbitals, made orthogonal by Löwdin's method, and our own script averages over energy, so counts and shares are approximate.", "A shell's centre is the mean energy of the middle 80% of its filled states, over all its element's atoms, and its marks are the means around their 10% and 90% points. Its count includes its share of the bonds, so a formally empty shell has one too.", "Energies are from the valence-band top, and states are counted down to −12 eV, or −17 for Ba 5p, Lu 5d, Te 5s and Te 5p. A shell may have gaps between its marks, so its centre is a mean and needn't be a level. Weight in a distant band can pull a mark far out, and the centre too.", "The shares of the highest filled and the lowest empty state are means over any states that are degenerate with them. Those within 0.3 eV can differ, since a flatter band nearby can outweigh that state.", "The rest of the states lies in shells that aren't named, such as most elements' outer s, or in no orbital, as between the atoms. Most metals' empty p shells aren't projected on, so their neighbours' counts and shares take in part of that weight.", "The empty d shell of Ba is projected on for the shares, and not for the counts.", "The d shells of Ba and Lu are wide enough to take in part of the neighbours' states, so their weight in the filled states can be too high.", "r²SCAN puts Lu's filled 4f levels too high, so their centre is too shallow.", "These states are calculated without spin–orbit coupling, which would split Ba 5p, Lu 4f and Te 5p.", "The remaining notes are on the crystal's structure and ground state.", "r²SCAN+rVV10 puts Cu's and Ag's filled d levels too high, so such a compound's gap is typically 0.6 to 1.1 eV too narrow, and can close.", "With spin–orbit coupling a gap in r²SCAN+rVV10 is usually too narrow, so it needn't be nearer the real one than the gap without."], "structure": {"cell": {"a": 4.464, "b": 14.886, "c": 11.302}, "sites": [["Ag", "4c", 0, 0.4667, 0.25], ["Ba", "4c", 0, 0.7562, 0.25], ["Lu", "4a", 0, 0, 0], ["Te", "4c", 0, 0.0785, 0.25], ["Te", "8f", 0, 0.3625, 0.0468]], "relaxed_in": "r²SCAN+rVV10", "starting_structure": "a calculated one from the Open Quantum Materials Database"}, "values": {"filled_shells": {"Ag 4d": {"electrons_per_atom": 9.9, "centre_eV": -4.5, "lower_mark_eV": -5.0, "upper_mark_eV": -2.6}, "Ba 5p": {"electrons_per_atom": 6.0, "centre_eV": -13.67, "lower_mark_eV": -13.8, "upper_mark_eV": -13.1}, "Lu 5d": {"electrons_per_atom": 2.0, "centre_eV": null, "lower_mark_eV": null, "upper_mark_eV": -1.3}, "Lu 4f": {"electrons_per_atom": 14.0, "centre_eV": -5.52, "lower_mark_eV": -5.6, "upper_mark_eV": -5.5}, "Te 5s": {"electrons_per_atom": 1.8, "centre_eV": -10.95, "lower_mark_eV": -11.5, "upper_mark_eV": -9.0}, "Te 5p": {"electrons_per_atom": 4.9, "centre_eV": -2.44, "lower_mark_eV": -4.6, "upper_mark_eV": -1.0}}, "shares_within_0.3_eV_of_the_valence_band_top_percent": {"Te 5p": 84, "Ag 4d": 9, "Lu 5d": 2, "Ba 5d": 2, "the rest": 2}, "shares_within_0.3_eV_of_the_conduction_band_bottom_percent": {"Lu 5d": 49, "Ba 5d": 34, "Te 5p": 5, "Ag 4d": 2, "the rest": 9}, "shares_of_the_highest_filled_state_percent": {"Te 5p": 88, "Ag 4d": 9, "Ba 5d": 1, "the rest": 1}, "shares_of_the_lowest_empty_state_percent": {"Lu 5d": 50, "Ba 5d": 33, "Te 5p": 3, "Ag 4d": 3, "the rest": 11}}, "ground_state": {"method": "r²SCAN+rVV10", "program": "our DFT code", "energy_above_hull_meV_per_atom": 0, "magnetic_order": "none"}, "notes_on_the_results": {"notes": ["Part of Lu 5d lies far down, among the s bands, which pull its lower mark down to −10.4 eV, and can pull its centre too, which comes out at −3.38 eV, so neither is given as a value.", "The highest energy at which Ba 5p holds most of the states is −13.48 eV, and the next band begins 1.55 eV above that."]}, "run_times": {"this_property": ["Our DFT code, r²SCAN+rVV10 single point with density of states, 2 runs (12 atoms, 147 k-points, 845-point k-mesh for the density of states): 84 to 88 s each on 16 vCPUs (Intel Xeon).", "Of these, the runs added for the analysis of the shells (methods run: r²SCAN+rVV10) used 22 vCPU-minutes.", "Of these, the runs added for the analysis of the band edges (methods run: r²SCAN+rVV10) used 23 vCPU-minutes.", "A calculation may also rest on runs that weren't added for it."]}}